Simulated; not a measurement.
{"formula": "Sr2Pd4CuSn3", "space_group": "P-4m2", "property": "orbital make-up of the electronic states", "method": {"name": "r²SCAN, with Löwdin's projections of the states", "program": "our DFT code", "known_error": "In our tests on 61 crystals, our DFT code and VASP agreed within 0.05 eV on a centre and 1 point on a share nine times in ten, but another choice of orbitals often changes a share by 10 to 60% of itself, and typically moves a centre by 0.1 eV, or by 0.3 for an early metal's d and 0.7 for a metal's p."}, "notes": ["Our DFT code projects the states on free atoms' orbitals, made orthogonal by Löwdin's method, and our own script averages over energy, so counts and shares are approximate.", "A shell's centre is the mean energy of the middle 80% of its filled states, over all its element's atoms, and its marks are the means around their 10% and 90% points. Its count includes its share of the bonds, so a formally empty shell has one too.", "Energies are from the Fermi level, and states are counted down to −12 eV, or −17 for Sn 5s and Sn 5p. A shell may have gaps between its marks, so its centre is a mean and needn't be a level. Weight in a distant band can pull a mark far out, and the centre too.", "Densities of states are of both spins, and are converged to about 5%, except beside narrow peaks and in dips. Those at the Fermi level are averaged over about 0.1 eV, so beside a steep edge they take in its tail.", "The rest of the states lies in shells that aren't named, such as most elements' outer s, or in no orbital, as between the atoms. Most metals' empty p shells aren't projected on, so their neighbours' counts and shares take in part of that weight.", "The empty d shell of Sr is projected on for the shares, and not for the counts.", "The d shell of Sr is wide enough to take in part of the neighbours' states, so its weight at the Fermi level can be too high.", "These states are calculated without spin–orbit coupling, which would split Sn 5p."], "structure": {"cell": {"a": 4.548, "c": 10.738}, "sites": [["Sr", "2g", 0, 0.5, 0.2564], ["Pd", "1a", 0, 0, 0], ["Pd", "1b", 0.5, 0.5, 0], ["Pd", "2g", 0, 0.5, 0.625], ["Cu", "1c", 0.5, 0.5, 0.5], ["Sn", "1d", 0, 0, 0.5], ["Sn", "2g", 0, 0.5, 0.8721]], "relaxed_in": "r²SCAN", "starting_structure": "a calculated one from the Alexandria database"}, "values": {"filled_shells": {"Pd 4d": {"electrons_per_atom": 9.4, "centre_eV": -3.19, "lower_mark_eV": -4.3, "upper_mark_eV": -1.8}, "Cu 3d": {"electrons_per_atom": 9.8, "centre_eV": -2.25, "lower_mark_eV": -3.4, "upper_mark_eV": -1.4}, "Sn 5s": {"electrons_per_atom": 1.5, "centre_eV": -7.59, "lower_mark_eV": -8.7, "upper_mark_eV": -2.1}, "Sn 5p": {"electrons_per_atom": 3.0, "centre_eV": -2.72, "lower_mark_eV": -4.7, "upper_mark_eV": -0.4}}, "states_at_the_fermi_level_per_eV_per_atom": 0.47, "mean_states_per_eV_per_atom_in_ranges_from_the_fermi_level": {"−1.5 to 0 eV": 0.55, "−0.3 to 0 eV": 0.5, "0 to 0.3 eV": 0.49, "0 to 1.5 eV": 0.42}, "shares_at_the_fermi_level_percent": {"Sn 5p": 43, "Pd 4d": 22, "Sr 4d": 18, "Sn 5s": 3, "Cu 3d": 3, "the rest": 11}, "states_at_the_fermi_level_per_eV_per_atom_of_its_element": {"Sr 4d": 0.42, "Pd 4d": 0.26, "Cu 3d": 0.12, "Sn 5s": 0.046, "Sn 5p": 0.67}}, "ground_state": {"method": "r²SCAN", "program": "our DFT code", "energy_above_hull_meV_per_atom": 33, "magnetic_order": "none"}, "notes_on_the_results": {"notes": ["Within 1.5 eV of the Fermi level the density of states, per eV and atom and averaged over about 0.1 eV, is highest (0.93) at the lower end of that range. Within 1.5 eV of the Fermi level it is lowest (0.34) at −1.05 eV."]}, "run_times": {"this_property": ["Our DFT code, r²SCAN single point with density of states, 2 runs (10 atoms, 256 k-points, 1,350-point k-mesh for the density of states): 28 to 42 s each on 16 vCPUs (AMD EPYC).", "Of these, the runs added for the analysis of the shells (methods run: r²SCAN) used 7.5 vCPU-minutes.", "Of these, the runs added for the analysis of the Fermi level (methods run: r²SCAN) used 11 vCPU-minutes.", "A calculation may also rest on runs that weren't added for it."]}}